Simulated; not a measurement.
{"formula": "Ba2Cu4Zn5", "space_group": "C2/m", "property": "electric field gradients and quadrupole couplings", "method": {"name": "r²SCAN", "program": "dft", "known_error": "In our tests on 74 crystals, 83 quadrupole couplings of various elements lay typically 10% from the measured ones, and within 25% four times in five, though small ones can be far off."}, "notes": ["The gradients are for atoms at rest. Vzz is the tensor's principal value of largest size. A coupling is the size of eQVzz/h, for the isotope's tabulated quadrupole moment Q (Stone, IAEA, INDC(NDS)-0833, 2021). A site's number counts its element's sites in the structure's order."], "caution": "Some of these results are doubtful; see the notes after them.", "values": {"sites": {"Ba": {"Vzz_1e21_V_per_m2": 5.83, "asymmetry": 0.7, "isotope": "137Ba", "quadrupole_coupling_size_MHz": 33.3, "highest_NQR_line_MHz": 18.0}, "Cu1": {"Vzz_1e21_V_per_m2": -2.94, "asymmetry": 0.2, "Vzz_axis": "at 16° to its shortest bond (to Cu)", "isotope": "63Cu", "quadrupole_coupling_size_MHz": 15.6, "highest_NQR_line_MHz": 7.86}, "Cu2": {"Vzz_1e21_V_per_m2": -4.06, "asymmetry": 0.14, "Vzz_axis": "at 51° to its shortest bond (to Cu)", "isotope": "63Cu", "quadrupole_coupling_size_MHz": 21.6, "highest_NQR_line_MHz": 10.8}, "Zn1": {"Vzz_1e21_V_per_m2": -4.08, "asymmetry": 0.36, "isotope": "67Zn", "quadrupole_coupling_size_MHz": 12.1, "highest_NQR_line_MHz": 3.53}, "Zn2": {"Vzz_1e21_V_per_m2": -5.69, "asymmetry": 0.84, "isotope": "67Zn", "quadrupole_coupling_size_MHz": 16.8, "highest_NQR_line_MHz": 4.56}}}, "structure": {"cell": {"a": 12.959, "b": 5.499, "c": 7.862, "beta": 127.29}, "sites": [["Ba", "4i", 0.27, 0, 0.6944], ["Cu", "4i", 0.2249, 0, 0.0661], ["Cu", "4i", 0.394, 0, 0.4446], ["Zn", "2a", 0, 0, 0], ["Zn", "8j", 0.0529, 0.2537, 0.7699]], "relaxed_in": "r²SCAN", "starting_structure": "a calculated one from the Alexandria database"}, "ground_state": {"method": "r²SCAN", "program": "dft", "energy_above_hull_meV_per_atom": 91, "magnetic_order": "none"}, "notes_on_the_results": {"notes": ["By Löwdin's projections, Cu1's d orbitals hold 9.80 electrons, and dxy + dx²−y² − (dxz + dyz)/2 − dz² is +0.02, with z along the axis of Vzz; Cu2's d orbitals hold 9.80 electrons, and dxy + dx²−y² − (dxz + dyz)/2 − dz² is +0.01, with z along the axis of Vzz. These counts move charge from anions to cations, so they compare only between sites with like neighbours, and to about 0.03 electron. A positive imbalance makes Vzz more positive, but uneven p orbitals, which aren't counted, often outweigh it.", "At Ba, Zn1 and Zn2, a coarser mesh of k-points may change the gradient by up to a quarter, or by 0.04 × 10²¹ V/m² where it is small.", "Where the asymmetry is near 1, Vzz's sign and axis say little."]}, "run_times": {"this_property": ["r²SCAN single point with electric field gradients, 2 runs (11 atoms): 25 s (400 k-points) and 36 s (864 k-points) on 16 vCPUs (Intel Xeon).", "r²SCAN single point (11 atoms, 400 k-points): 41 s on 16 vCPUs (Intel Xeon).", "Together these used 27 vCPU-minutes."]}}